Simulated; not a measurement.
{"formula": "Ba2PbNpO6", "space_group": "C2/m", "property": "magnetic ordering temperature, exchange couplings and magnons", "method": {"name": "r²SCAN+U (U = 1 eV on Np) fit to collinear orders' energies, with a classical Monte Carlo", "program": "The DFT code and UppASD 6.0.2", "known_error": "Our tests had too few crystals with such spins to give its error."}, "notes": ["The couplings are from the energies of collinear orders, with the relaxed crystal held. 18 runs were made, in cells of up to 40 atoms. The k-meshes have 16 to 36 points.", "The Curie–Weiss temperature is much rougher than an ordering temperature, and can have the wrong sign where couplings compete.", "With the same couplings, quantum spins S would have mean-field and Curie–Weiss temperatures (S + 1)/S times as large as these classical ones.", "With a U the couplings and magnons may still be too strong. Classical spins order too low, which can hide that in the temperature.", "The remaining notes are on the crystal's structure and ground state.", "The ground state's moments on neptunium are the spins alone, without the orbital moments that spin–orbit coupling brings. The real moments on neptunium, and their order, may be quite different, or they may vanish.", "With spin–orbit coupling a gap in r²SCAN+U is usually too narrow, so it needn't be nearer the real one than the gap without.", "r²SCAN+U can choose the wrong magnetic order, or give one to a crystal that really has none."], "caution": "Some of these results are doubtful; see the notes after them.", "structure": {"cell": {"a": 10.772, "b": 6.219, "c": 6.346, "beta": 124.97}, "sites": [["Ba", "4i", 0.2484, 0, 0.736], ["Pb", "2a", 0, 0, 0], ["Np", "2d", 0, 0.5, 0.5], ["O", "4i", 0.2772, 0, 0.1819], ["O", "8j", 0.0554, 0.2677, 0.3319]], "relaxed_in": "r²SCAN+U (U = 1 eV on Np)", "starting_structure": "a calculated one from the Alexandria database"}, "values": {"neel_temperature_K": null}, "ground_state": {"method": "r²SCAN+U", "program": "dft", "energy_above_hull_meV_per_atom": 25, "magnetic_order": "antiferromagnetic"}, "notes_on_the_results": {"notes": ["Because of the f moments of Np, none of the figures below is given as a value.", "They are fitted to E = −Σ J e·e over pairs of unit vectors, so a positive J favours parallel spins. There are 6 couplings, out to 8.9 Å, which take in those of longer bonds. The fit misses the energies by 0.03 meV per spin, where those energies span 5.8 meV per spin. The spins are Np 1.0 μB, by the orders' net moments. Spin–orbit coupling is left out, and the functional describes the f moments of Np badly, so what follows may be far from the truth.", "The chief couplings in meV, each with the first atom's number of such neighbours and how their spins lie: Np–Np −0.16 (4 at 6.22 Å, parallel), −0.06 (2 at 6.22 Å, parallel), −0.27 (4 at 6.31 Å, opposed), −0.36 (2 at 6.35 Å, opposed), −0.61 (2 at 8.83 Å, opposed), −0.70 (4 at 8.89 Å, opposed).", "All of one atom's couplings add up to: Np +5.03 meV. In such a sum each counts as positive where it favours this order. In the model, parallel spins lie 5.8 meV per spin above this order, with the structure held.", "In the model this order is stable against every small turn, so no spiral, canting or other order lies lower.", "In a classical Monte Carlo (UppASD) it orders at 16 K, against 19 K in mean field. The order's stiffness depends on distant couplings, which stand in for all longer ones, so the Monte Carlo's figure is rough. The Curie–Weiss temperature is −25 K for these classical spins.", "Magnons, by UppASD's linear spin-wave theory without anisotropy: their band is 12 meV wide, and long waves travel at 9.2 km/s in the fastest direction and 7.0 in the slowest. But the long waves depend too much on distant couplings for that to be given as a value."]}, "run_times": {"this_property": ["r²SCAN+U single point, 6 runs (20 atoms, spin-polarised): from 56 s (30 k-points) to 93 s (36 k-points) on 4 vCPUs (Intel Xeon), summing to 7.5 min.", "r²SCAN+U single point, 12 runs (spin-polarised): from 18 s (40 atoms, 16 k-points) to 1.7 min (40 atoms, 18 k-points) on 16 vCPUs, summing to 9.6 min.", "UppASD, classical Heisenberg Monte Carlo temperature scan with the model's ground state and spin waves (2 spins and 18 couplings per cell, supercells of some thousands of spins): 26 s on 16 vCPUs (AMD EPYC).", "Together these used 3.2 vCPU-hours."]}}